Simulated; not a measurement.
{"formula": "C9H11N3O2", "space_group": "Cc", "property": "spin–orbit splittings at the band edges", "method": {"name": "r²SCAN with spin–orbit coupling", "program": "dft", "known_error": "In our tests on 11 semiconductors with no atom heavier than tellurium, r²SCAN's split-off energies were typically 5% under the measured ones (in Carrier and Wei, arXiv:cond-mat/0403409), while its gaps are usually too narrow, and its spin splittings have had only one test against measurement (Sakano et al., arXiv:1205.3005)."}, "notes": ["The bands, and so the gap, were made self-consistent with spin–orbit coupling, with no atom moved.", "Coordinates of k are in the reciprocal axes of the conventional cell.", "The remaining notes are on the crystal's structure and ground state.", "In a crystal of molecules, the gap in r²SCAN+rVV10 was typically 35 to 45% narrower than by G₀W₀ in our tests."], "structure": {"cell": {"a": 8.68, "b": 19.217, "c": 6.824, "beta": 127.75}, "sites": [["C", "4a", 0, 0.0704, 0], ["C", "4a", -0.0019, 0.1262, 0.8448], ["C", "4a", 0.0063, 0.231, 0.5619], ["C", "4a", 0.0376, 0.3524, 0.4702], ["C", "4a", 0.0744, 0.1133, 0.7177], ["C", "4a", 0.0791, 0.1646, 0.5786], ["C", "4a", 0.0844, 0.3798, 0.7007], ["C", "4a", 0.4195, 0.3081, 0.3188], ["C", "4a", 0.4199, 0.2563, 0.1766], ["H", "4a", 0.0117, 0.4044, 0.0374], ["H", "4a", 0.0209, 0.2674, 0.2862], ["H", "4a", -0.0875, 0.0849, 0.059], ["H", "4a", 0.0568, 0.4853, 0.3978], ["H", "4a", 0.1489, 0.0601, 0.1659], ["H", "4a", 0.1362, 0.0627, 0.7334], ["H", "4a", 0.1452, 0.154, 0.4886], ["H", "4a", 0.1661, 0.348, 0.8675], ["H", "4a", 0.3505, 0.2976, 0.4053], ["H", "4a", 0.3502, 0.2068, 0.1521], ["H", "4a", 0.4412, 0.4782, 0.396], ["O", "4a", 0.093, 0.4641, 0.9265], ["O", "4a", 0.4777, 0.1328, 0.6042], ["N", "4a", 0.0222, 0.2825, 0.4292], ["N", "4a", 0.025, 0.398, 0.3207], ["N", "4a", 0.0314, 0.4421, 0.697]], "relaxed_in": "r²SCAN+rVV10", "starting_structure": "a measured one from the Crystallography Open Database"}, "values": {"r²SCAN_gap_without_the_coupling_eV": 2.94, "r²SCAN_gap_with_the_coupling_eV": 2.94, "valence_top_at": "near k = (0.17, 1, 0.08)", "conduction_bottom_at": "near k = (0.47, 0.36, −0.5)", "valence_spin_splitting_meV": 0, "conduction_spin_splitting_meV": 0, "conduction_spin_splitting_coefficient_α_eV_Å": "under 0.05"}, "ground_state": {"method": "r²SCAN+rVV10", "program": "dft", "energy_above_hull_meV_per_atom": 320, "magnetic_order": "none"}, "notes_on_the_results": {"notes": ["Without the coupling, neither edge is a threefold level that lies clear of the other bands, so no split-off energy is given.", "Spins at the valence edge: the band's two branches lie within 1 meV of each other. The edge is a valley away from the k-points at which time reversal makes them meet, so it has no linear coefficient.", "Spins at the conduction edge: the band's two branches lie within 1 meV of each other. Near the zone-boundary point k = (0.5, 0.5, −0.5) they have no splitting that is linear in k, or one with a coefficient under 0.05 eV Å.", "The remaining notes are on the crystal's structure and ground state.", "Its volume ends 8% smaller than in the measured structure from which it began. The calculation leaves out thermal and zero-point expansion."]}, "run_times": {"this_property": ["r²SCAN single point, 2 runs (50 atoms): 8 s (24 k-points) and 19 s (90 k-points) on 16 vCPUs (AMD EPYC).", "r²SCAN single point with band energies, 2 runs (50 atoms, 24 k-points): 17 s (bands at 43 k-points) and 21 s (bands at 46 k-points) on 16 vCPUs (AMD EPYC).", "r²SCAN+SOC single point with band energies (50 atoms, 24 k-points, with a search for the band edges over many further k-points): 78 s on 16 vCPUs (AMD EPYC).", "Together these used 38 vCPU-minutes."]}}